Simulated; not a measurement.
{"formula": "TiCo4Ir", "space_group": "F-43m", "property": "orbital make-up of the electronic states", "method": {"name": "r²SCAN, with Löwdin's projections of the states", "program": "our DFT code", "known_error": "In our tests on 61 crystals, our DFT code and VASP agreed within 0.05 eV on a centre and 1 point on a share nine times in ten, but another choice of orbitals often changes a share by 10 to 60% of itself, and typically moves a centre by 0.1 eV, or by 0.3 for an early metal's d and 0.7 for a metal's p."}, "notes": ["Our DFT code projects the states on free atoms' orbitals, made orthogonal by Löwdin's method, and our own script averages over energy, so counts and shares are approximate.", "A shell's centre is the mean energy of the middle 80% of its filled states, over all its element's atoms, and its marks are the means around their 10% and 90% points. Its count includes its share of the bonds, so a formally empty shell has one too.", "Energies are from the Fermi level, and states are counted down to −12 eV, or −17 for Ti 3d. A shell may have gaps between its marks, so its centre is a mean and needn't be a level. Weight in a distant band can pull a mark far out, and the centre too.", "Densities of states are of both spins, and are converged to about 5%, except beside narrow peaks and in dips. Those at the Fermi level are averaged over about 0.1 eV, so beside a steep edge they take in its tail.", "The rest of the states lies in shells that aren't named, such as most elements' outer s, or in no orbital, as between the atoms. Most metals' empty p shells aren't projected on, so their neighbours' counts and shares take in part of that weight.", "These states are calculated without spin–orbit coupling, which would split Ir 5d.", "The remaining notes are on the crystal's structure and ground state.", "r²SCAN puts the magnetic metals Cr, Fe and Co too low in energy beside many of their compounds, so one that has been made can seem unstable, most of all where that element is among its competing phases.", "r²SCAN can give a metal moments that are too large, or that the real one lacks, and can choose the wrong order."], "values": {"filled_shells": {"Ti 3d": {"electrons_per_atom": 3.0, "centre_eV": -2.34, "lower_mark_eV": -5.3, "upper_mark_eV": -0.3}, "Co 3d": {"electrons_per_atom": 7.7, "centre_eV": -3.16, "lower_mark_eV": -5.2, "upper_mark_eV": -1.1}, "Ir 5d": {"electrons_per_atom": 8.1, "centre_eV": -3.24, "lower_mark_eV": -5.4, "upper_mark_eV": -1.0}}, "states_at_the_fermi_level_per_eV_per_atom": 0.69, "mean_states_per_eV_per_atom_in_ranges_from_the_fermi_level": {"−1.5 to 0 eV": 0.86, "−0.3 to 0 eV": 0.66, "0 to 0.3 eV": 1.14, "0 to 1.5 eV": 1.08}, "shares_at_the_fermi_level_percent": {"Co 3d": 57, "Ti 3d": 23, "Ir 5d": 8, "the rest": 12}, "states_at_the_fermi_level_per_eV_per_atom_of_its_element": {"Ti 3d": 0.95, "Co 3d": 0.58, "Ir 5d": 0.34}}, "structure": {"cell": {"a": 6.624}, "sites": [["Ti", "4a", 0, 0, 0], ["Co", "16e", 0.6251, 0.6251, 0.6251], ["Ir", "4c", 0.25, 0.25, 0.25]], "relaxed_in": "r²SCAN", "starting_structure": "a calculated one from the Alexandria database"}, "ground_state": {"method": "r²SCAN", "program": "our DFT code", "energy_above_hull_meV_per_atom": 73, "magnetic_order": "ferrimagnetic"}, "notes_on_the_results": {"notes": ["Within 1.5 eV of the Fermi level the density of states, per eV and atom and averaged over about 0.1 eV, is highest (1.68) at +0.45 eV. It stays above half of that from +0.08 to +0.68 eV. Within 1.5 eV of the Fermi level it is lowest (0.48) at −1.05 eV."]}, "run_times": {"this_property": ["Our DFT code, r²SCAN single point with density of states (6 atoms, 9×9×9 k-mesh, 17×17×17 k-mesh for the density of states, spin-polarised): 61 s on 4 vCPUs (AMD EPYC)."]}}